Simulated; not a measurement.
{"film": "amorphous InGaZnO₄ of low density (5.53 g/cm³)", "defect": "one H in an oxygen vacancy", "series": "Single H atoms in oxygen vacancies in amorphous InGaZnO₄ of low density (5.53 g/cm³), from site to site", "method": "Plane-wave PAW DFT in our DFT code, at the one k-point (¼, ¼, ¼) and at the film's own fixed lattice. r²SCAN found the structures, with the middle of a smooth cutoff at 330 eV in the searches and then at 540 eV. HSE06, DD-PBE0 and HISS are single points at those structures, at 510 eV. DD-PBE0 has 1/ε∞ = 0.292 of exact exchange, by the film's calculated ε∞, and HISS is a double range-separated hybrid. An even number of electrons was relaxed without spin, and then tested for a lower magnetic state in r²SCAN, but in the hybrids only at saddles with a narrow gap. \"HSE06, relaxed\" is no single point, but has each structure converged again in HSE06. At each charge DFT relaxed starting structures about the site, and for a full shell that stayed there a learned potential proposed more. The lowest form at the site was taken, which needn't be the lowest in the cell. Where hops were searched, it then settled, step by step, into any lower minimum that it reaches with its electrons kept, either over less than 0.2 eV or, if that minimum is no hop away, by a way no higher than its lowest hop. Values are for the settled form unless they say otherwise. Only forms with the H on metal were searched, and a hydroxyl beside trapped electrons may lie lower. Further electrons count as the defect's if a metal within 4.2 Å of the H has a good share of them, so their trap may be a new bond beside it. Some starts at −1 moved metals or an O by 1 to 3 Å to make room for one, and how fast such a form arises is unknown. The learned potential followed up only the first round of those starts, and only where that gave a new or lower form. A formation energy has the Fermi level at the conduction edge, counts O from ½O₂ and H from ½H₂ at rest, and has Kumagai and Oba's correction for a charge's images. A level (q/q′) is the Fermi level at which those charges tie. Levels are counted from the same method's conduction edge in the perfect cell, with its atoms at rest, so a negative one is in the gap and a positive one in the band. That edge is at Γ, from a 2×2×2 mesh. Electrons that spread over more than a quarter of the atoms are the band's, and give no value. Atoms' shares and charges, lengths and harmonic wavenumbers are r²SCAN's. A free energy adds the ideal gas and three modes for each atom that comes or goes, and no other change in the film's vibrations or edges. To see whether the glass itself had relaxed, each full shell's form was undone, with any missing O put back in the best of up to 25 holes. A form one hop away wasn't, and may include such a gain. It's the end of one of the lowest few hops, and others may end lower. In, Ga and Zn count as bonded to O within 2.65, 2.35 and 2.5 Å, and to H within 2.45, 2.2 and 2.25. A bond to O is broken or made if it passes that by 0.15 Å on both sides. Coordinates are in Å from the O, the vacant site, the H or the middle of two H.", "film's_making": "The film is modelled by 8 cubic, periodic and stoichiometric cells of 168 atoms, with no surface and no hydrogen of their own. A learned potential cooled each from a melt, at 10 K/ps from 1,900 to 700 K, in a swollen box that it then released, which left it less dense, with wider voids. r²SCAN relaxed the cells to zero pressure, though a cube keeps a shear stress of about 1 GPa, and aged them: it put a vacancy (neutral, and +2) or a proton at each O, or a hydride beside each metal atom, relaxed, undid that and relaxed again, and kept any form that was over 0.04 eV lower with no O–O or metal–metal bond. A wider search can still find lower ones. A sputtered or ALD film isn't made so, and its structure may differ.", "known_errors": "At 34 sites r²SCAN's search was repeated with twice the effort and another seed. Of their 60 forms, 49 kept their energy within 0.05 eV. Seven came out lower, by up to 0.4 eV (about 30% of r²SCAN's gap), and four higher, by up to 0.75. Forms in five compositions were relaxed again in cells eight times as large, in r²SCAN at the lower cutoff and with no new search. Some bare vacancies then gave their electrons to the band, and fell by 0.4 to 1.5 eV (30% of r²SCAN's gap or more), so the small cell can hold forms that a film wouldn't. They were all three neutral ones whose filled level lay within 0.3 eV of the conduction edge, three of 13 from there to 0.7, and seven of nine at +1 within 0.6, but none of 13 deeper forms. With electrons kept at the defect, 39 levels moved by 0.05 eV (root mean square; 4% of that gap), and 81 formation energies by 0.06, but 20 others, in which more than five atoms move over 0.5 Å, by 0.18 (15%). At the same structures, 16 r²SCAN levels differed in VASP by 0.04 eV, and 40 formation energies by 0.07 (root mean squares; 3 and 5% of the gap). From each method's conduction edge, 29 levels lay on average 0.57 eV higher in r²SCAN than in the RPA with G₀W₀'s edge, and 0.40 higher in HSE06 (19 and 14% of G₀W₀'s gap). DD-PBE0's and HISS's differed from the RPA's by 2 and 5% of it (root mean squares), though their gaps are 17% wider. Those tests were made before starts that rearrange the film were added at −1. With about twice the starts, that form's energy then stayed within 0.05 eV at 11 of 16 sites, fell at two, by up to 0.7 eV (about half of r²SCAN's gap), and rose at three, by up to 0.5. In cells eight times as large, 20 forms with two electrons trapped beside one H were relaxed again too. Five of the nine whose filled level lay over r²SCAN's conduction edge or within 0.3 eV of it gave them to the band, but none of 11 deeper ones. With their electrons kept, their levels moved by 0.05 eV (root mean square; 3% of r²SCAN's gap). ", "lab_check": "We found no measured thermodynamic level or formation energy of this defect in an amorphous film, so those and their trends with composition are unchecked. In crystalline ZnO, r²SCAN makes H on an O site a shallow donor, as is observed. Five of hydrogen's harmonic wavenumbers in crystalline ZnO and In₂O₃ were 5.3% from measured ones in r²SCAN (root mean square, with the stretches' anharmonicity taken out), which just misses our bar of 5%. This defect's two were 8% low and 5% high. HSE06's gap of amorphous InGaZnO₄ is 21% under measured ones, and DD-PBE0's and HISS's are 8 to 9% over.", "cell": {"atoms": "In24 Ga24 Zn24 O96", "side_Å": 13.27, "film's_density_g/cm³": 5.53}, "site": "cell 6, site 164 (InGaZn2), an O that was chosen at random, apart from its cell's others", "that_O_in_the_perfect_film": {"its_metals_(and_how_many_O_each_has)": "Ga at 1.83 Å (4 O), Zn at 1.98 Å (4 O), In at 2.16 Å (5 O), Zn at 2.49 Å (5 O)", "Bader_charge_e": -1.31, "electron's_potential_energy_over_the_mean_at_O_eV": 0.01, "atoms_within_3.5_Å_xyz": "O 0.00 0.00 0.00; Ga 1.62 -0.84 0.06; Zn -0.22 0.96 -1.71; In -1.22 1.46 1.03; Zn -1.74 -1.66 0.65; O -1.70 2.03 -0.94; O 1.70 -1.70 -1.63; O -0.44 -2.89 -0.09; O -2.11 -0.24 2.03; O 0.46 2.65 1.34; O 2.96 0.38 0.43; O -2.78 -1.12 -0.97; O 2.19 -2.24 1.09; O -0.99 0.02 -3.23; O 1.12 2.03 -2.55"}, "cell's_gap_eV": {"r²SCAN": 1.4, "HSE06": 2.57, "DD-PBE0": 3.68, "HISS": 3.44, "HSE06, relaxed": 2.65}, "calculated_static_permittivity_in_the_correction": 11.0, "charges": [{"charge": "+1", "starting_structures": "26", "hydrogen_is": "H on metal", "hydrogen": [{"nearest_O_Å": 2.618, "its_metals": "Ga at 1.69 Å (4 O), Zn at 1.77 Å (3 O)", "Bader_charge_e": -0.47}], "from_the_chosen_site_Å": 0.43, "film's_change": {"furthest_move": "O by 0.55 Å", "move_over_0.5_Å": "1 O"}, "atoms_within_3.5_Å_xyz": "H 0.00 0.00 0.00; Ga 1.30 -1.07 0.15; Zn -0.41 0.84 -1.50; In -1.64 1.44 1.28; O -0.50 -2.57 0.10; O 2.62 0.19 0.57; O -1.88 1.84 -0.73; O 1.46 -1.83 -1.55; O 0.17 2.35 1.58; Zn -2.15 -1.89 0.92; O 0.89 1.89 -2.36; O -1.22 -0.15 -2.96; O -2.34 -0.33 2.18; In 2.19 2.09 1.28; O 1.95 -2.40 1.23; O -3.07 -1.23 -0.73", "H's_wavenumbers_cm⁻¹": [1475, 915, 739], "formation_energy_eV": {"r²SCAN": 3.46, "HSE06": 3.5, "DD-PBE0": 4.01, "HISS": 4.09, "HSE06, relaxed": 3.53}, "of_which_the_images'_correction_in_r²SCAN_eV": 0.12, "to_add_for_a_free_energy_eV": {"for its O, against 0.2 bar of O₂": {"100 °C": -0.39}, "for its H, against 0.05 bar of H₂": {"100 °C": 0.31, "250 °C": 0.43}, "note": "Those two gases can't be in equilibrium together. In H₂, water sets a far lower potential for O, which wasn't calculated."}}, {"charge": "0", "starting_structures": "10, of which 7 gave electrons to the conduction band", "hydrogen_is": "H on metal", "hydrogen": [{"nearest_O_Å": 2.652, "its_metals": "Ga at 1.66 Å (3 O), Zn at 1.75 Å (3 O)", "Bader_charge_e": -0.47}], "trapped_electrons": {"of_the_highest_filled_level": "In with 3 O has 32% (and gains 0.53 e)"}, "from_the_chosen_site_Å": 0.5, "film's_change": {"furthest_move": "O by 0.79 Å", "move_over_0.5_Å": "2 O", "bonds_broken": "1 In–O", "bonds_made": "1 In–O and 1 Zn–O"}, "trapped_electrons'_Kohn–Sham_level_eV": {"r²SCAN": -0.25, "HSE06": -0.78, "DD-PBE0": -1.74, "HISS": -1.26, "HSE06, relaxed": -0.83}, "formation_energy_eV": {"r²SCAN": 4.36, "HSE06": 4.26, "DD-PBE0": 4.35, "HISS": 4.69, "HSE06, relaxed": 4.25}}, {"charge": "−1", "starting_structures": "69, of which 39 gave electrons to the conduction band, 4 trapped their charge elsewhere in the film and 1 went to another place or bonding", "hydrogen_is": "H on metal", "hydrogen": [{"nearest_O_Å": 2.666, "its_metals": "Ga at 1.62 Å (3 O), Zn at 1.72 Å (3 O)", "Bader_charge_e": -0.47}], "trapped_electrons": {"of_the_highest_filled_level": "In with 3 O has 29% (and gains 0.87 e), Zn with 4 O has 5% (and gains 0.08 e)", "closest_of_those_metals": "In–Zn at 2.99 Å, against 3.24 in the perfect film"}, "from_the_chosen_site_Å": 0.62, "film's_change": {"furthest_move": "O by 0.98 Å", "move_over_0.5_Å": "2 O", "bonds_broken": "1 In–O", "bonds_made": "1 In–O and 1 Zn–O"}, "atoms_within_3.5_Å_xyz": "H 0.00 0.00 0.00; Ga 1.24 -0.99 0.30; Zn -0.58 0.92 -1.33; In -1.69 1.25 1.53; O 2.53 0.27 0.79; O 1.35 -1.88 -1.35; O -0.72 -2.58 0.31; O -2.03 1.87 -0.54; O 0.75 1.95 -2.21; O 0.02 2.57 1.65; O -1.35 -0.13 -2.77; Zn -2.39 -1.83 1.08; O 1.79 -2.34 1.41; In 2.00 2.19 1.43; Ga -0.04 -3.13 -1.31", "H's_wavenumbers_cm⁻¹": [1766, 851, 668], "trapped_electrons'_Kohn–Sham_level_eV": {"r²SCAN": 0.19, "HSE06": -0.23, "DD-PBE0": -1.1, "HISS": -0.5, "HSE06, relaxed": -0.39}, "formation_energy_eV": {"r²SCAN": 4.69, "HSE06": 4.37, "DD-PBE0": 4.04, "HISS": 4.59, "HSE06, relaxed": 4.32}, "of_which_the_images'_correction_in_r²SCAN_eV": 0.09, "to_add_for_a_free_energy_eV": {"for its O, against 0.2 bar of O₂": {"100 °C": -0.39}, "for its H, against 0.05 bar of H₂": {"100 °C": 0.32}, "note": "Those two gases can't be in equilibrium together. In H₂, water sets a far lower potential for O, which wasn't calculated."}}], "level_(+1/−1)_from_the_conduction_edge_eV": {"r²SCAN": 0.62, "HSE06": 0.43, "DD-PBE0": 0.02, "HISS": 0.25, "HSE06, relaxed": 0.39}, "stable_charge_at_the_conduction_edge,_before_any_hop": {"r²SCAN": "+1", "HSE06": "+1", "DD-PBE0": "+1", "HISS": "+1", "HSE06, relaxed": "+1"}, "those_methods_agree_on_it": true, "formation_energy_of_this_site's_vacancy_with_no_H,_before_any_settling_elsewhere,_by_charge_eV": {"+2": {"r²SCAN": 4.57, "HSE06": 4.8, "DD-PBE0": 5.8, "HISS": 5.83, "HSE06, relaxed": 4.85}, "0": {"r²SCAN": 3.97, "HSE06": 3.83, "DD-PBE0": 3.93, "HISS": 4.27, "HSE06, relaxed": 3.83}}, "energy_of_filling_it_from_H₂,_for_each_H,_with_electrons_at_the_conduction_edge_eV": {"from charge 0 to +1": {"r²SCAN": -0.52, "HSE06": -0.33, "DD-PBE0": 0.08, "HISS": -0.18, "HSE06, relaxed": -0.29}, "from charge +2 to +1": {"r²SCAN": -1.12, "HSE06": -1.3, "DD-PBE0": -1.79, "HISS": -1.74, "HSE06, relaxed": -1.32}}, "notes": ["At charge 0, in r²SCAN, the highest filled level lies over the conduction edge or within 0.6 eV of it, so in a larger cell the band may take its electrons.", "At charge −1, in r²SCAN and HSE06, the highest filled level lies over the conduction edge or within 0.3 eV of it, so in a larger cell the band may take its electrons."], "note_on_the_runs": "A run of rough relaxations has up to four, with the time of all and the steps of the longest.", "run_times": ["rough r²SCAN relaxations of a search, in our DFT code, 14 runs (168 atoms): 55 to 410 s each on 8 vCPUs (AMD EPYC).", "relaxations with a learned potential, and not DFT, 2 runs (168 atoms): 5 to 7 s each on one shared H100.", "rough r²SCAN relaxations of a search, in our DFT code, 26 runs (168 atoms): 165 to 1,127 s each on 4 vCPUs (AMD EPYC, Intel Xeon).", "r²SCAN relaxation and single point, in our DFT code, 4 runs (168 atoms): 170 to 298 s each on 8 vCPUs (AMD EPYC).", "single points in HSE06, DD-PBE0, HISS, with the search for lower states, in our DFT code, 2 runs (168 atoms): 38 to 51 s each on one H200.", "HSE06 relaxation and single point, in our DFT code, 2 runs (168 atoms): 20 to 23 s each on one H200.", "r²SCAN force constants by finite differences, in our DFT code, 3 runs (168 atoms): 267 to 631 s each on 8 vCPUs (AMD EPYC, Intel Xeon).", "single points in HSE06, DD-PBE0, HISS, with the search for lower states, in our DFT code, 2 runs (168 atoms): 44 to 100 s each on one H100.", "HSE06 relaxation and single point, in our DFT code, 2 runs (168 atoms): 24 to 42 s each on one H100.", "the molecule O₂ in each method, in our DFT code (2 atoms): 229 s on 8 vCPUs (AMD EPYC).", "the molecule H₂ in each method, in our DFT code (2 atoms): 53 s on one H200.", "single points in r²SCAN, HSE06, DD-PBE0, HISS, with the search for lower states, in our DFT code (168 atoms): 166 s on one H200.", "single points in HSE06, with the search for lower states, in our DFT code (168 atoms): 36 s on one H200."]}